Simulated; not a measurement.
{"formula": "Cs2NaBiCl6", "space_group": "Fm-3m", "property": "the band gap in LAK, TASK, mTASK or HLE17, semilocal stand-ins for a hybrid", "method": {"name": "a meta-GGA made for gaps, starting from the crystal as relaxed in r²SCAN+rVV10", "program": "VASP 6.6.1", "settings": {"functional": "HLE17"}, "run_in": "HLE17", "in_general": "Each meta-GGA is self-consistent on the ground state's structure and magnetic order, without spin–orbit coupling. Against measured gaps, our mean signed errors for s–p semiconductors and for insulators over 4.5 eV were: TASK +0.1 and −0.5 eV, mTASK +0.4 and +0.5, LAK −0.2 and −2.4, HLE17 −0.3 and −1.7, and r²SCAN −0.6 and −2.5. All were low for oxides with empty d shells, and TASK averaged −0.7 in oxides and fluorides. VASP gives the levels, and our own scripts find the band edges. Any check in GPAW calls Libxc through a wrapper of our own for LAK and HLE17, and makes some of its PAW files afresh.", "caveats": ["HLE17's authors scaled its exchange and correlation empirically, partly to match semiconductors' measured band gaps, and this crystal may have been among those used."]}, "values": {"band_gap_in_HLE17_in_eV": 4.49, "excess_of_the_least_direct_gap_over_the_band_gap_in_HLE17_in_eV": 0.14}, "structure": {"cell": {"a": 10.767}, "sites": [["Cs", "8c", 0.25, 0.25, 0.25], ["Na", "4a", 0, 0, 0], ["Bi", "4b", 0.5, 0.5, 0.5], ["Cl", "24e", 0.2502, 0, 0]], "relaxed_in": "r²SCAN+rVV10", "starting_structure": "a measured one from the Crystallography Open Database"}, "notes_on_the_results": {"notes": ["Band gap in HLE17, by VASP, on the structure that r²SCAN+rVV10 gave: 4.49 eV, indirect, from W to L. The least direct gap is 4.63 eV, at L.", "Band gap in r²SCAN+rVV10 itself, by our DFT code in the ground state: 4.18 eV, indirect, from W to L."]}, "run_times": {"this_calculation": ["VASP, HLE17 ground state and band-edge search (10 atoms, 3×3×3 k-mesh): 3.3 min on 16 vCPUs (AMD EPYC)."]}}